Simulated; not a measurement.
{"what": "the O 1s, Si 2p and Hf 4f XPS lines at a defect", "defect": "a dangling bond on Si, backed by three Si", "passivant": "O", "place": "0.6 Å into the Si from interface 1, the upper (001) face of Si under HfO₂", "stack": "HfO₂ on Si(001)", "model": "The clean cell has 237 atoms and is 10.9 × 10.9 Å in the plane. It repeats 17 Å of Si and 14 Å of amorphous HfO₂, with no vacuum. The cell is a periodic stack of 17 Å of Si(001), at its own r²SCAN lattice in the plane, and 14 Å of amorphous HfO₂, of about 10.0 g/cm³. The channel's two faces have 24 Si–O and 4 Si–H bonds, and 2 Si–Si between their own atoms. The film has just enough oxygen to close every shell. The learned potentials NEP89 and PET-MAD melted the film and cooled it over about 160 ps, with restraints that kept the faces' chosen bonds, the layers and a small dipole, and kept it from crystallising. It was chosen from several such quenches for a clean gap and a weak field in the channel, in r²SCAN. r²SCAN made and undid 24 defects in it, to let it settle, and relaxed its atoms and its period. A real interface has many local structures, and this is only one model.", "method": "XPS binding energies by ΔSCF in VASP 6.6.1, with plane waves to 420 eV and PAW potentials, in the screened hybrid HSE06, the meta-GGA r²SCAN and the GGA PBEsol, each self-consistent. A binding energy is the total energy with one core electron taken from one atom, less the ground state's, with the atoms held. The valence electrons relax about the hole. The hole is spherical and has no spin, and the other core electrons are frozen, so there are no multiplets, spin–orbit splittings, satellites or widths. The structures were relaxed beforehand in our DFT code's HSE06. The runs have the one k-point (¼, ¼, ¼). The electron leaves the cell, and the hole's periodic images are removed by this study's own solution of Komsa and Pasquarello's model, with the layers' calculated optical permittivities. That leaves a lone hole at its nearest interface, with the thick layer on each side going on for ever, and with any layer of under 8.5 Å between them as it is. No layer has free carriers. The defect has the lowest form that a search found near its site, from starts that were built by rule or proposed by learned potentials. It's named as it was built, and its bonds show what it became. Only a few of the added and near atoms have a hole. Most near ones were picked for a bond to an added atom or for the largest change of their potential in our DFT code, so they aren't typical. Each charge has the spin that a search for lower electronic states found in our DFT code, and keeps it with the hole. Of the charges that stayed at the defect, those given are up to three that HSE06 has lowest as the Fermi level crosses the gap of Si, with the one at its top, and the neutral one of a bare O vacancy. None under −4 was tried, and those over +4 only for some impurities and added protons. The defect's own images are removed by that model too, with static permittivities, and its cell is lined up with the clean stack at the far atoms. The PAW files are H, Hf_sv_GW, O and Si_GW. VASP's warning from BRMIX comes once, as a charged cell's run starts from neutral atoms' densities, and is harmless there. Where mixing didn't settle, a run went on by direct minimisation, and any error from FEXCP is that first try's.", "known_errors": "Against measurements, this study's HSE06 values (r²SCAN's at metals) were off on average by 0.32 eV (28.4%) in 55 shifts of atoms at interfaces or defects (with the right sign in 50 of the 51 of 0.3 eV or more), 0.33 eV (12.1%) in 16 shifts between layers (with the right sign in 16 of the 16 of 0.3 eV or more) and 0.42 eV (42% of a typical shift of 1 eV) in 38 lines counted from another element's or from a metal's Fermi level. Our marks are 25% with nine right signs in ten for each of the first two groups, and 0.5 eV for the third. By those, the first misses. Without GeO₂'s values, whose miss led us to change Ge's PAW file, the first group was 0.29 eV (26.6%) off, and the first misses. 49 more measured values have no calculated one. A measured peak's assignment to a bonding is itself often inferred, and some were measured on another shell, as Ga's and Ge's 3d. Of the shifts in the first two groups, O's 12 were 0.50 eV (32.1%) off; Si's 36 were 0.20 eV (10.8%) off. As a test of the frozen core, HSE06's shifts between gas molecules were set against all-electron ΔSCF in PySCF: O 1s was, on average over 15 shifts, 0.02 eV (1%) off; Si 2p was, on average over 5 shifts, 0.26 eV (12%) too large; Hf 4f was, on average over 3 shifts, 0.29 eV (21%) too large. In r²SCAN, a cell of twice the area moved six shifts in three clean stacks by up to 0.04 eV (4% of a shift of 1 eV), and a 4 × 4 mesh of k-points by up to 0.01. A shift between two layers includes this model's interface dipole. Its error can only be judged from the band offsets, which have the functional's own error too. In our DFT code's HSE06 its barrier for holes from Si into amorphous HfO₂, as a mean over its interfaces, is 0.20 eV (8%) under the median of 6 laboratories' measurements, which span 0.6 eV. Over this study's defects the size checks average 0.02, 0.03 and 0.07 eV at charges 0, ±1 and ±2 (about 9, 3 and 6% of the initial-state changes), though far-reaching forms have none. At ±3 and ±4, where few have one, the correction for the defect's images averages 0.4 eV (25%). No higher charge has one, so those are the least sure. ", "notes": ["A hole and its periodic images can pull an empty level under the filled ones, and the lowest state then has electrons in that level, which sudden photoemission need not put there. Where that happened or was likely, or the run didn't settle, the value is instead that of the state which direct minimisation reaches from the ground state's orbitals, with no empty bands, of which VASP warns. That is so in r²SCAN and PBEsol for Hf215 in the clean stack and Hf235 in the clean stack."], "conventions": "A shift is positive where the binding energy is higher, and counts from a layer's mean line in the clean stack: O 1s and Hf 4f from that of the amorphous HfO₂ and Si 2p from that of the Si. A mean line is that of the layer's regular inner atoms, with their mean initial state and the mean screening of up to three of them. A shift's initial-state part is that of the core's Kohn–Sham level in the ground state, and its final-state part is the rest, which comes from how the hole is screened. Each binding energy is calculated as a difference from the same line in a gas, and put on an absolute scale by the measured O 1s at 539.9 eV in H₂O (as given in Huang, J. Chem. Theory Comput., 20, 7990, 2024) and Si 2p at 107.3 eV in SiH₄ (as given in Ozaki, arXiv:1607.05544, 2016). A shift uses no measured value. The valence edge of Si is its bulk's, at the layer's middle in the clean stack, in each functional's own bands, and a crystal's includes spin–orbit coupling. Its distance from this cell's last filled level is our DFT code's, with r²SCAN's for PBEsol. A measurement from the Fermi level is higher by that level's height over the edge. An IAO charge is an atom's charge in our DFT code's intrinsic atomic orbitals, in HSE06, without the hole. Atoms keep their numbers in the clean stack. A depth counts from the plane that divides two layers, which an interface's own atoms can lie on either side of. Interface 1 is the upper (001) face of Si under HfO₂. Interface 2 is the lower (001) face of Si under HfO₂. Added atoms follow the last. A change is an atom's binding energy with the defect, less its own in the clean stack. Places in Å count from the defect's centre, with z across the layers.", "mean_lines_of_the_clean_stack": [{"line": "Si 2p", "layer": "Si", "inner_atoms": 72, "of_which_a_hole_counts_in_the_mean": 1, "shift_eV": "the zero", "Si 2p binding energy from the valence edge of Si, eV": {"HSE06": 99.17, "r²SCAN": 99.31, "PBEsol": 99.63}, "standard_deviation_of_their_initial_state_shifts_in_PBEsol_eV": 0.08, "slope_of_the_layer's_initial_state_shifts_along_z_in_PBEsol_eV_per_nm": 0.1, "part of the line that is screening by the other layers, in the continuum model, eV": 0.02}, {"line": "Hf 4f", "layer": "amorphous HfO₂", "inner_atoms": 27, "of_which_a_hole_counts_in_the_mean": 3, "shift_eV": "the zero", "Hf 4f binding energy from the valence edge of Si, less that of gaseous HfF₄ from the vacuum, eV": {"HSE06": -9.03, "r²SCAN": -8.69, "PBEsol": -8.5}, "standard_deviation_of_their_initial_state_shifts_in_PBEsol_eV": 0.25, "slope_of_the_layer's_initial_state_shifts_along_z_in_PBEsol_eV_per_nm": 0.28, "part of the line that is screening by the other layers, in the continuum model, eV": -0.06}, {"line": "O 1s", "layer": "amorphous HfO₂", "inner_atoms": 57, "of_which_a_hole_counts_in_the_mean": 3, "shift_eV": "the zero", "O 1s binding energy from the valence edge of Si, eV": {"HSE06": 529.99, "r²SCAN": 530.26, "PBEsol": 530.58}, "standard_deviation_of_their_initial_state_shifts_in_PBEsol_eV": 0.27, "slope_of_the_layer's_initial_state_shifts_along_z_in_PBEsol_eV_per_nm": 0.28, "part of the line that is screening by the other layers, in the continuum model, eV": -0.06}], "the_same_atoms_in_the_clean_stack": [{"atom": "Si100", "place": "0.6 Å into the Si from interface 1", "bonds_angstrom": {"H111": 1.479, "Si91": 2.344, "Si92": 2.364, "Si99": 2.404}, "iao_charge": 0.05, "Si 2p shift, eV": {"HSE06": 0.0, "r²SCAN": 0.01, "PBEsol": -0.05}, "parts_of_PBEsol's_shift_eV": {"initial_state": -0.19, "final_state": 0.14}}, {"atom": "Hf224", "place": "2.5 Å into the amorphous HfO₂ from interface 1", "bonds_angstrom": {"O164": 2.034, "O132": 2.046, "O150": 2.06, "O226": 2.069, "O192": 2.124, "O112": 2.192}, "iao_charge": 1.53, "Hf 4f shift, eV": {"HSE06": -0.12, "r²SCAN": -0.15, "PBEsol": -0.18}, "parts_of_PBEsol's_shift_eV": {"initial_state": -0.11, "final_state": -0.07}}, {"atom": "O150", "place": "4.4 Å into the amorphous HfO₂ from interface 1", "bonds_angstrom": {"Hf148": 2.031, "Hf224": 2.06, "Hf168": 2.153}, "bond_angles_degrees": [106, 110, 120], "iao_charge": -0.75, "O 1s shift, eV": {"HSE06": -0.12, "r²SCAN": -0.12, "PBEsol": -0.12}, "parts_of_PBEsol's_shift_eV": {"initial_state": -0.09, "final_state": -0.03}}], "with_the_defect": [{"charge": "−1", "net_spin_moment_mu_B": 0, "Fermi levels at which our DFT code's HSE06 has it lowest of the charges that stayed at the defect, in eV over the valence edge of Si where that layer comes nearest, in a gap of 1.13 eV": [0.0, 1.13], "place": "0.1 Å into the amorphous HfO₂ from interface 1", "new_bonds_angstrom": {"Si100–O238": 1.6, "Hf224–O238": 2.08}, "broken_bonds_angstrom": {"O123–Hf211": 3.1}, "atoms_with_a_hole": [{"atom": "O238", "which": "added", "place": "0.6 Å into the amorphous HfO₂ from interface 1", "bonds_angstrom": {"Si100": 1.598, "Hf224": 2.083}, "bond_angles_degrees": [162], "iao_charge": -0.87, "O 1s shift, eV": {"HSE06": -1.08, "r²SCAN": -1.01, "PBEsol": -0.99}, "parts_of_PBEsol's_shift_eV": {"initial_state": -0.8, "final_state": -0.19}}, {"atom": "Si100", "which": "bonded to the added O", "place": "0.5 Å into the Si from interface 1", "bonds_angstrom": {"O238": 1.598, "Si91": 2.325, "Si92": 2.382, "Si99": 2.527}, "iao_charge": 0.6, "Si 2p shift, eV": {"HSE06": 0.35, "r²SCAN": 0.36, "PBEsol": 0.3}, "parts_of_PBEsol's_shift_eV": {"initial_state": 0.05, "final_state": 0.25}, "change_eV": {"HSE06": 0.35, "r²SCAN": 0.35, "PBEsol": 0.35}, "parts_of_PBEsol's_change_eV": {"initial_state": 0.25, "final_state": 0.1}}, {"atom": "Hf224", "which": "bonded to the added O", "place": "2.3 Å into the amorphous HfO₂ from interface 1", "bonds_angstrom": {"O164": 2.064, "O238": 2.083, "O132": 2.14, "O192": 2.147, "O150": 2.164, "O226": 2.192, "O112": 2.23}, "iao_charge": 1.54, "Hf 4f shift, eV": {"HSE06": -0.42, "r²SCAN": -0.42, "PBEsol": -0.43}, "parts_of_PBEsol's_shift_eV": {"initial_state": -0.22, "final_state": -0.21}, "change_eV": {"HSE06": -0.29, "r²SCAN": -0.27, "PBEsol": -0.25}, "parts_of_PBEsol's_change_eV": {"initial_state": -0.11, "final_state": -0.14}}, {"atom": "O150", "which": "4.6 Å from the defect's centre", "place": "4.4 Å into the amorphous HfO₂ from interface 1", "bonds_angstrom": {"Hf148": 2.029, "Hf168": 2.142, "Hf224": 2.164}, "bond_angles_degrees": [102, 109, 121], "iao_charge": -0.77, "O 1s shift, eV": {"HSE06": -0.62, "r²SCAN": -0.59, "PBEsol": -0.55}, "parts_of_PBEsol's_shift_eV": {"initial_state": -0.42, "final_state": -0.13}, "change_eV": {"HSE06": -0.49, "r²SCAN": -0.47, "PBEsol": -0.43}, "parts_of_PBEsol's_change_eV": {"initial_state": -0.33, "final_state": -0.1}}], "near_atoms_angstrom": {"Si100": [-0.21, -0.52, -0.57], "O238": [0.21, 0.52, 0.57], "Si91": [-1.27, 1.01, -1.96], "Si92": [1.58, -1.66, -1.64], "Hf224": [1.15, 1.37, 2.23], "O192": [1.56, -0.74, 2.32], "Si99": [-1.89, -2.4, -0.46], "O164": [-0.84, 1.91, 2.38], "O112": [2.78, 1.47, 0.71], "Si97": [-2.94, 2.17, -0.76], "O110": [-2.34, -2.93, 1.0], "O108": [-2.68, 2.87, 0.7], "Hf154": [3.6, -0.47, 1.75], "Si101": [3.22, 2.44, -0.54], "Si83": [-2.58, -0.28, -3.37], "Si84": [0.29, -2.96, -3.17], "Si96": [-3.71, -1.64, -1.84], "O150": [0.52, 1.51, 4.3], "O226": [1.86, 3.4, 2.64]}, "PBEsol's initial-state changes of the near atoms' lines, with no hole, eV": {"Si100 2p": 0.25, "Si91 2p": -0.34, "Si92 2p": -0.22, "Hf224 4f": -0.11, "O192 1s": -0.3, "Si99 2p": 0.03, "O164 1s": -0.38, "O112 1s": -0.3, "Si97 2p": -0.1, "O110 1s": -0.07, "O108 1s": -0.13, "Hf154 4f": -0.2, "Si101 2p": -0.13, "Si83 2p": -0.17, "Si84 2p": -0.06, "Si96 2p": -0.05, "O150 1s": -0.33, "O226 1s": -0.28}}], "agreement_of_the_functionals_on_the_changes": {"margin": 0.1, "all methods": {"on_each_atom's_sign": {"agree": 3, "disagree": 0}, "on_each_pair's_order": {"agree": 3, "disagree": 0}}, "r²SCAN against HSE06": {"on_each_atom's_sign": {"agree": 3, "disagree": 0}, "on_each_pair's_order": {"agree": 3, "disagree": 0}, "mean_difference": 0.0133, "mean_absolute_difference_as_percent_of_the_mean_size": 3.5, "mean_absolute_difference_in_changes_between_atoms_as_percent_of_their_mean_size": 2.4}, "PBEsol against HSE06": {"on_each_atom's_sign": {"agree": 3, "disagree": 0}, "on_each_pair's_order": {"agree": 3, "disagree": 0}, "mean_difference": 0.0333, "mean_absolute_difference_as_percent_of_the_mean_size": 8.8, "mean_absolute_difference_in_changes_between_atoms_as_percent_of_their_mean_size": 7.1}}, "median minutes for one hole on 32 CPUs, with each functional starting from the last one's orbitals": {"PBEsol": 6.7, "r²SCAN": 6.9, "HSE06": 34.3}, "run_times": ["single points of the ground state in VASP, in PBEsol, then r²SCAN, then HSE06, 2 runs (237 atoms): 3,242 to 3,259 s each on 32 vCPUs (AMD EPYC).", "single points with a core hole in VASP, in PBEsol, then r²SCAN, then HSE06, 14 runs (237 atoms): 1,844 to 6,707 s each on 32 vCPUs (AMD EPYC, Intel Xeon).", "single points with a core hole and no empty bands in VASP, from PBEsol's ground state, in PBEsol, then r²SCAN, 2 runs (237 atoms): 1,049 to 1,112 s each on 32 vCPUs (AMD EPYC)."]}